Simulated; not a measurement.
{"formula": "Ba3Hf2O7", "space_group": "I4/mmm", "property": "point defect", "of": {"defect": "F on O's site", "site": ["O", "4e", 0, 0, 0.3078]}, "method": {"name": "HSE06 supercell at one k-point, with the atoms held where r²SCAN left them after a search in PBEsol, and corrected for its size", "program": "VASP 6.6.1, with our DFT code for the band gap and the permittivities, and pydefect 0.10.1 for the correction"}, "notes": ["Only the nearest neighbours are listed, so longer bonds may be left out.", "The remaining notes are on the crystal's structure and ground state.", "The gap in r²SCAN is typically 20 to 30% too narrow, by our tests."], "caution": "Some of these results are doubtful; see the notes after them.", "structure": {"cell": {"a": 4.174, "c": 21.815}, "sites": [["Ba", "2a", 0, 0, 0], ["Ba", "4e", 0, 0, 0.1861], ["Hf", "4e", 0, 0, 0.4032], ["O", "2b", 0, 0, 0.5], ["O", "4e", 0, 0, 0.3078], ["O", "8g", 0, 0.5, 0.0958]], "relaxed_in": "r²SCAN", "starting_structure": "a calculated one from the Materials Project"}, "values": {"host_band_gap_eV": 5.19, "stable_charges": [1, 0], "transition_levels": [{"charges": "+1/0", "above_valence_band_eV": 5.19, "below_conduction_band_eV": 0.0, "kind": "shallow donor"}]}, "ground_state": {"method": "r²SCAN", "program": "our DFT code", "energy_above_hull_meV_per_atom": 0, "magnetic_order": "none"}, "notes_on_the_results": {"notes": ["Charges from +1 to −1 were calculated, in a supercell of 108 atoms whose images lie 12.5 Å apart. There, at one mean-value k-point, away from Γ, VASP relaxed eleven defect structures with PBEsol, and then, with r²SCAN, the best at each charge that the defect held. A relaxation stops, often at its first step in the second functional, once it is predicted to gain under 4 meV more in the first or 8 meV in the second, and that gain is counted. One that runs out of steps may have up to 50 meV left. The size correction (after Kumagai and Oba) uses a static permittivity of 22 to 34 by axis. Of three sites it is on the one that is lowest at a charge of +1, by 0.19 and 0.50 eV in PBEsol. Its other charges were started only there, and on another site its levels may differ.", "VASP then ran HSE06 on two of the defect's structures and on the perfect cell, with the atoms held. Those are the states that were stable in r²SCAN or might become so, and the hybrid hasn't tested any other charge. The valence-band top is the perfect cell's highest level, moved by r²SCAN's step from its k-point to the true top, and the gap of 5.2 eV is HSE06's by our DFT code. These values leave out spin–orbit coupling, which narrows the ground state's gap by 0.04 eV.", "As the Fermi level rises through the gap, the defect's charge goes from +1 to 0. (+1/0) is shallow: no deeper state of its electron was found, and a hydrogen-like model with a calculated band mass of 0.51 free-electron masses binds it by under 0.01 eV. No negative state was found to be stable in the gap.", "Counting from the valence-band top, the study from r²SCAN's energies, in the same gap, has (+1/0) shallow, under 0.01 eV from the conduction-band bottom by a hydrogen-like model.", "At a charge of +1, it has 1 Hf at 2.28 Å and 5 Ba at 2.70 to 3.03 Å, where O had 1 Hf at 2.08 Å and 5 Ba at 2.66 to 2.95 Å.", "In HSE06 some of the charge is in a band at a charge of 0, so that state is left out.", "At a charge of −1 the extra electrons spread widely from each of the search's usual starting structures that settled in PBEsol, whose conduction band lies too low. So three distorted starting structures were relaxed again at a k-point where that band lies 0.19 eV higher. None gave a settled structure with those electrons localised in the gap. A DX centre isn't ruled out.", "These further numbers aren't settled. A state at a charge of 0 isn't counted, since some of the charge is in a band. If it is counted, then by HSE06's own states, at +1 and 0, (+1/0) lies 0.09 eV below the conduction-band bottom. The energy of so spread an electron depends on the cell. At its one k-point, the perfect crystal's lowest empty level lies 0.09 eV above the conduction-band bottom, and the electron gains up to 0.08 eV by exchange with itself.", "A shallow level's depth isn't the hybrid's own, since the model takes its mass and permittivity from the study in r²SCAN. HSE06 often makes so wide a gap too narrow, by a few tenths of an eV or, in the widest, by over 2 eV, so levels may lie further from one edge or both than is given, and one just inside the true gap may be missed."], "on_the_method": {"known_error": "Twenty donors' levels were 0.13 eV from measured ones on average, but the eight deeper than 0.1 eV were 0.3 off and the worst 1.2."}}, "run_times": {"this_property": ["Our DFT code, r²SCAN single point (12 atoms, 64 k-points): 14 s on 4 vCPUs (AMD EPYC 7R43).", "Our DFT code, HSE06 single point with band energies (12 atoms, 25 k-points, bands at 5 k-points): 24 s on 16 vCPUs (AMD EPYC).", "Our DFT code, r²SCAN single point with band energies (12 atoms, 147 k-points, bands at 4 k-points): 14 s on 4 vCPUs (Intel Xeon Platinum 8488C).", "Our DFT code, r²SCAN DFPT Γ-point phonons, permittivity and Born charges with their ground state (12 atoms, 64 k-points, further k-points of its own for the field's response): 27 s on 16 vCPUs (Intel Xeon).", "pydefect, finite-size charge corrections, 12 runs: 2 to 3 s each on 4 vCPUs (Intel Xeon), summing to 29 s.", "Its runs, timed or not, include those on the perfect crystal, and the semilocal search for the defect's structures."]}}